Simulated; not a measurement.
{"formula": "Fe2Ni9Au", "space_group": "P4/mmm", "property": "Bader charges", "method": {"name": "r²SCAN, with Bader's analysis of the density", "program": "our DFT code", "known_error": "In our tests on over 100 crystals, our DFT code's and VASP's mean charges of an element differed by 0.01 e in the median, and by about 0.3 e at most, in perchlorates, where our DFT code's match a calculation with all the electrons."}, "notes": ["Sites are numbered by element in the order of the structure's list, and are given only where an element's atoms differ by 0.05 e or more.", "A Bader charge is not an oxidation state: in a salt it's usually smaller, and in an alloy it also counts how the atoms share the space.", "Our own script averages the atoms' charges, and gives any maximum of the density on a bond between two like atoms of a non-metal or metalloid to those atoms.", "Electrons between the atoms, as in an electride, count as an atom's unless the density has a maximum there.", "The values leave out spin–orbit coupling.", "The remaining notes are on the crystal's structure and ground state.", "r²SCAN puts the magnetic metals Cr, Fe and Co too low in energy beside many of their compounds, so one that has been made can seem unstable, most of all where that element is among its competing phases.", "r²SCAN can give a metal moments that are too large, or that the real one lacks, and can choose the wrong order."], "values": {"mean_charges_e": {"Fe": 0.52, "Ni": -0.05, "Au": -0.58}, "charges_of_unlike_sites_e": {"Ni1": 0.19, "Ni2": -0.17, "Ni3": -0.14, "Ni4": -0.01}, "mean_basin_volumes_Å3": {"Fe": 10.1, "Ni": 11.0, "Au": 16.7}}, "structure": {"cell": {"a": 3.57, "c": 10.664}, "sites": [["Fe", "2g", 0, 0, 0.3367], ["Ni", "1c", 0.5, 0.5, 0], ["Ni", "2e", 0, 0.5, 0.5], ["Ni", "2h", 0.5, 0.5, 0.339], ["Ni", "4i", 0, 0.5, 0.1797], ["Au", "1a", 0, 0, 0]], "relaxed_in": "r²SCAN", "starting_structure": "a guess, made by putting other elements into a known structure and scaling its cell"}, "ground_state": {"method": "r²SCAN", "program": "our DFT code", "energy_above_hull_meV_per_atom": 35, "magnetic_order": "ferromagnetic"}, "run_times": {"this_property": ["Our DFT code, r²SCAN single point with Bader charges (12 atoms, 726 k-points, spin-polarised): 87 s on 16 vCPUs (Intel Xeon)."]}}